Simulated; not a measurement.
{"formula": "Sr4BiTe2Br", "space_group": "I4/mmm", "property": "electric field gradients and quadrupole couplings", "method": {"name": "r²SCAN+rVV10", "program": "dft", "known_error": "In our tests on 74 crystals, 83 quadrupole couplings of various elements lay typically 10% from the measured ones, and within 25% four times in five, though small ones can be far off."}, "notes": ["The gradients are for atoms at rest. Vzz is the tensor's principal value of largest size. A coupling is the size of eQVzz/h, for the isotope's tabulated quadrupole moment Q (Stone, IAEA, INDC(NDS)-0833, 2021, and for Bi arXiv:2503.19488). A site's number counts its element's sites in the structure's order. The gradients are calculated with harder PAW data than usual, which can change the gradients at elements other than Bi by about a tenth.", "Spin–orbit coupling is left out, which can move the gradients at and beside Bi and Te. In our tests it moved some heavy elements' by next to nothing, and Bi's in Bi₂Se₃ by over half.", "The remaining notes are on the crystal's structure and ground state.", "Without spin–orbit coupling, the gap in r²SCAN+rVV10 of a compound of Pb, Bi or Po can be far wider than the real one, as it is in PbTe and Bi₂Te₃.", "With spin–orbit coupling a gap in r²SCAN+rVV10 is usually too narrow, so it needn't be nearer the real one than the gap without."], "structure": {"cell": {"a": 6.631, "c": 13.382}, "sites": [["Sr", "4c", 0, 0.5, 0], ["Sr", "4e", 0, 0, 0.2432], ["Bi", "2a", 0, 0, 0], ["Te", "4d", 0, 0.5, 0.25], ["Br", "2b", 0, 0, 0.5]], "relaxed_in": "r²SCAN+rVV10", "starting_structure": "a calculated one from the Alexandria database"}, "values": {"sites": {"Sr1": {"Vzz_1e21_V_per_m2": 8.29, "asymmetry": 0.76, "isotope": "87Sr", "quadrupole_coupling_size_MHz": 61.1, "highest_NQR_line_MHz": 9.69}, "Sr2": {"Vzz_1e21_V_per_m2": 2.13, "asymmetry": 0.0, "isotope": "87Sr", "quadrupole_coupling_size_MHz": 15.7, "highest_NQR_line_MHz": 2.62}, "Bi": {"Vzz_1e21_V_per_m2": -10.9, "asymmetry": 0.0, "Vzz_axis": "along c (towards a neighbouring Sr)", "isotope": "209Bi", "quadrupole_coupling_size_MHz": 111, "highest_NQR_line_MHz": 18.5}, "Te": {"Vzz_1e21_V_per_m2": 1.36, "asymmetry": 0.0}, "Br": {"Vzz_1e21_V_per_m2": 0.7, "asymmetry": 0.0, "isotope": "79Br", "quadrupole_coupling_size_MHz": 5.19, "highest_NQR_line_MHz": 2.6}}}, "ground_state": {"method": "r²SCAN+rVV10", "program": "dft", "energy_above_hull_meV_per_atom": 20, "magnetic_order": "none"}, "notes_on_the_results": {"notes": ["By Löwdin's projections, Bi's p orbital along the axis of Vzz holds 1.38 electrons, and the two across it 1.36 each on average. These counts move charge from anions to cations, so they compare only between sites with like neighbours, and to about 0.03 electron. In our tests an imbalance of under 0.2 electron followed the gradient poorly."]}, "run_times": {"this_property": ["r²SCAN+rVV10 single point with electric field gradients (8 atoms, 147 k-points, 800 eV cutoff): 68 s on 4 vCPUs (Intel Xeon).", "r²SCAN+rVV10 single point (8 atoms, 147 k-points): 32 s on 4 vCPUs (Intel Xeon).", "Together these used 6.7 vCPU-minutes."]}}